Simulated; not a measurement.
{"formula": "Sr2EuReO6", "space_group": "P2_1/c", "property": "band gap", "method": {"name": "HSE06, without phonons or spin–orbit coupling", "program": "dft", "known_error": "In our one test on a magnet of a 4d or 5d metal HSE06's gap was about 2 eV wider than the measured one, and in 44 magnetic insulators of 3d metals it missed by 0.7 eV on average."}, "notes": ["The least direct gap is taken within one spin.", "HSE06 with spin–orbit coupling isn't set up here for magnets.", "Spin–orbit coupling, which is left out, splits a partly filled f shell, and may change this gap markedly.", "Coordinates of k are in the reciprocal axes of the conventional cell.", "The remaining notes are on the crystal's structure and ground state.", "r²SCAN can make the volume of a compound of divalent Eu 5% too small. It also binds trivalent Eu too weakly, by about 0.6 eV for each Eu atom beyond its usual error, in our test against measurement.", "The magnetic orders were compared without spin–orbit coupling, which is strong on Re, and can change which is lowest.", "r²SCAN can give a metal moments that are too large, or that the real one lacks, and can choose the wrong order."], "caution": "Some of these results are doubtful; see the notes after them.", "structure": {"cell": {"a": 5.814, "b": 5.94, "c": 10.077, "beta": 124.63}, "sites": [["Sr", "4e", 0.2617, 0.0449, 0.7503], ["Eu", "2a", 0, 0, 0], ["Re", "2d", 0.5, 0, 0.5], ["O", "4e", 0.1878, 0.0284, 0.2752], ["O", "4e", 0.2761, 0.6857, 0.0425], ["O", "4e", 0.3686, 0.2302, 0.0514]], "relaxed_in": "r²SCAN", "starting_structure": "a guess, made by putting other elements into another crystal's structure, and relaxing or resizing it with learned potentials"}, "values": {"band_gap_eV": 0.61, "gap_type": "indirect, but nearly direct", "valence_top_at": "zone-boundary point k = (0.5, 0.5, 0)", "conduction_bottom_at": "Γ", "least_direct_gap_eV": 0.63, "least_direct_gap_at": "zone-boundary point k = (0.5, 0.5, −0.5)", "band_gap_with_spin_orbit_eV": null}, "ground_state": {"method": "r²SCAN", "program": "dft", "energy_above_hull_meV_per_atom": 5, "band_gap_eV": 0.0, "band_gap_with_spin_orbit_eV": 0.0, "magnetic_order": "ferromagnetic"}, "notes_on_the_results": {"notes": ["Both edges belong to the majority spin.", "HSE06 can hold up moments and open a false gap in a compound of a 4d or 5d metal that is really a metal, as many ruthenates and molybdates are.", "The structure was relaxed as a metal's, since r²SCAN leaves it no gap.", "The remaining notes are on the crystal's structure and ground state.", "Its Eu has a moment of about 6 μB, which marks it as trivalent, or nearly so. The real trivalent ion has no moment in its ground state, since its orbital moment, which is left out here, cancels its spin. r²SCAN also puts its one empty majority-spin 4f level at or just above the Fermi level, which closes any real gap or makes it far too narrow.", "r²SCAN puts europium's filled 4f states too high, which often closes a gap, and then makes its magnetic order unreliable. In that functional the crystal's electrons nearly fill whole bands, so the real one may well be a semiconductor."]}, "run_times": {"this_property": ["HSE06 single point with band energies, 2 runs (20 atoms, 60 k-points, spin-polarised): 3.8 min (bands at 5 k-points) and 5.5 min (bands at 14 k-points) on 16 vCPUs (Intel Xeon).", "HSE06 single point with band energies (20 atoms, 60 k-points, bands at 14 k-points, spin-polarised): 2.9 min on 32 vCPUs (Intel Xeon).", "PBEsol+U single point, 4 runs (20 atoms, 8 k-points, spin-polarised): 13 to 16 s each on 4 vCPUs (Intel Xeon), summing to 57 s.", "PBEsol+U search for the lowest filling of the orbitals (20 atoms, 8 k-points, spin-polarised, light settings): 6.0 min on 4 vCPUs (Intel Xeon).", "PBEsol+U single point (20 atoms, 8 k-points, spin-polarised): 2.9 min on 4 vCPUs (Intel Xeon).", "Together these used 4.7 vCPU-hours."]}}